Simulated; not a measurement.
{"material": "CaZr₀.₇₅Ti₀.₂₅O₃/YScO₃ on SrTiO₃(001)", "family": "junctions of perovskite oxides", "design": {"substrate": "SrTiO3", "face": "001", "first": "CaZr0.75Ti0.25O3", "second": "YScO3"}, "junction": "CaZr₀.₇₅Ti₀.₂₅O₃/YScO₃ on SrTiO₃(001)", "structure": "perovskite", "substrate": "SrTiO₃", "face": "(001)", "method": {"program": "dft", "version": "0.2.0 for most permittivities and relaxations of superlattices", "settings": "PAW at 520 eV. Each layer is relaxed in r²SCAN as a strained bulk crystal. Its band edges are those of a dielectric-dependent hybrid, which is PBE0 with its share of exact exchange set once to the inverse of the layer's electronic permittivity in r²SCAN. r²SCAN adds the shifts from a finer k-mesh and from spin–orbit coupling. The potentials at the atoms of an r²SCAN superlattice line up the two layers, whose middles are held while the interfaces relax, and the barriers are the mean of its two interfaces'."}, "check_against_measurements": {"summary": "The barrier for holes was compared with five measured junctions (Schafranek et al., 2011; Treske et al., 2015; Baniecki et al., 2017; Kim et al., 2019; Hoffmann et al., 2026), which are too few for a verdict. Two of the five are photoemission values that their authors think 0.3 and 0.4 eV too small, and two more junctions were left out since laboratories disagree. Its mean error was 0.58 eV in a value, more than the measured values' mean size of 0.34 eV, and 0.43 eV in a change between two junctions, which beats predicting no change (0.73 eV) only through one of the five. Two barriers calculated as 1.1 eV were measured as 0.16 and 0.30 eV, and one calculated as −0.54 eV as 0.15 eV. HSE06, which hadn't been chosen beforehand, did better on the same five, with 0.37 eV in a value and 0.16 eV in a change. The barrier for electrons did worse than predicting no change, with a mean error of 1.2 eV on six junctions, whose values were derived from valence offsets and gaps, or from tunnelling fits that their authors call underestimates (Kim et al., 2017 and 2019; Cho et al., 2021). Alloys and the gaps are unchecked.", "properties": {"barrier for holes": {"bar": "missed, with too few cases, an error in a change of 0.43 eV, against a bar of 0.35 and 0.73 for predicting no change, and an error in a value of 0.58 eV, against a bar of 0.17", "least_change_taken_as_resolved": "0.75 eV"}}, "failed": {"barrier for electrons": "an error in a change of 0.83 eV, against a bar of 0.13 and 0.27 for predicting no change"}}, "warnings": "An alloy is one small ordered cell, the interfaces are undoped, and the atoms don't vibrate. Whether a layer could be grown, or would relax its strain, separate or take another structure, is untested. Each bulk layer keeps a centre of inversion, so a ferroelectric is calculated unpolarised. The superlattice's free planes can polarise. In five junctions with a titanate, barring their moves in the plane changed the r²SCAN line-up by up to 0.05 eV. Relaxed in the DFT code's r²SCAN, eleven alloys' lattice constants lay from 0.1% below to 0.8% above the interpolated ones, so an alloy's strains can be out by that much. Two B cations in equal amounts are in rock-salt order, whose gap may be far from a random alloy's. The layers share an AO plane at one interface and a BO₂ plane at the other, and the barriers are the mean of the two. Those planes leave no charge even where the cations' valences differ, so any electron gas is left out.", "definitions": "The barrier for electrons is the second layer's conduction edge less the first's, and that for holes is the first's valence edge less the second's. Of the four methods, the last is the result, and the only one that the check against measurements speaks of. The substrate only sets the lattice in the plane. Strain is positive under tension, against a lattice that in an alloy is interpolated linearly between calculated ones.", "barriers_from_the_first_layer_into_the_second_eV": {"r²SCAN": {"electrons": 1.922, "holes": -0.338}, "HSE06": {"electrons": 2.041, "holes": -0.349}, "dielectric-dependent hybrid": {"electrons": 2.07, "holes": -0.283}, "that hybrid with spin–orbit coupling": {"electrons": 2.07, "holes": -0.286}}, "calculated_alignment": "staggered (type II)", "layers": [{"material": "CaZr₀.₇₅Ti₀.₂₅O₃", "is_an_ordered_model_of_an_alloy": true, "strains_along_the_cell_vectors_in_the_plane_percent": [-1.43, -1.43], "principal_strains_in_the_plane_percent": [-1.43, -1.43], "strain_along_the_growth_percent": 1.07, "mean_bonds_A": {"Zr–O": 2.081, "Ti–O": 1.975}, "mean_B_O_B_angles_degrees": {"in the plane": 146.4, "across the plane": 148.2}, "electronic_permittivity_r2scan": 4.55, "share_of_exact_exchange": 0.22, "orbitals_of_the_edges_r2scan": {"valence": {"O 2p": 0.988, "Zr 4p": 0.01}, "conduction": {"O 2p": 0.03, "Zr 4d": 0.252, "Ti 3d": 0.713}}, "gap_eV": {"r²SCAN": 3.43, "HSE06": 4.602, "dielectric-dependent hybrid": 5.057, "that hybrid with spin–orbit coupling": 5.051}, "structure_before_relaxing_A": {"symbols": ["O", "O", "O", "O", "O", "O", "O", "O", "O", "O", "O", "O", "Zr", "Zr", "Zr", "Ti", "Ca", "Ca", "Ca", "Ca"], "cell": [[5.524, 0.0, 0.0], [0.0, 5.524, 0.0], [0.0, 0.0, 7.993665]], "positions": [[1.2429, 1.5191, -0.199848], [4.0049, 1.2429, 0.199848], [1.5191, 4.2811, -0.199848], [4.2811, 4.0049, 0.199848], [0.276191, 0.0, 1.998416], [2.485809, 2.762, 1.998416], [1.2429, 1.5191, 4.196681], [4.0049, 1.2429, 3.796985], [1.5191, 4.2811, 4.196681], [4.2811, 4.0049, 3.796985], [-0.276191, 0.0, 5.995249], [3.038191, 2.762, 5.995249], [0.0, 0.0, 0.0], [2.762, 2.762, 0.0], [0.0, 0.0, 3.996833], [2.762, 2.762, 3.996833], [2.762, 0.0, 1.998416], [0.0, 2.762, 1.998416], [2.762, 0.0, 5.995249], [0.0, 2.762, 5.995249]]}, "structure_after_relaxing_A": {"symbols": ["O", "O", "O", "O", "O", "O", "O", "O", "O", "O", "O", "O", "Zr", "Zr", "Zr", "Ti", "Ca", "Ca", "Ca", "Ca"], "cell": [[5.524, 0.0, 0.0], [0.0, 5.524, 0.0], [0.023698, 0.055499, 8.009497]], "positions": [[1.069793, 1.768838, 7.551345], [3.806796, 1.05112, 0.447171], [1.740902, 4.528379, 7.562325], [4.477905, 3.810661, 0.458151], [0.560872, 0.212304, 2.01164], [2.245927, 2.950109, 2.077353], [1.194731, 1.697164, 4.399176], [3.854315, 1.199364, 3.617802], [1.693383, 4.380135, 4.391694], [4.352967, 3.882335, 3.61032], [4.986826, -0.156805, 5.997857], [3.301771, 2.62939, 5.932143], [-0.0, -0.0, -0.0], [2.762, 2.762, 0.0], [0.011849, 0.027749, 4.004748], [2.773849, 2.789749, 4.004748], [2.822109, -0.25322, 2.079033], [-0.049729, 2.53891, 2.070957], [2.72559, 0.308718, 5.930464], [0.073427, 3.040589, 5.938539]]}}, {"material": "YScO₃", "is_an_ordered_model_of_an_alloy": false, "strains_along_the_cell_vectors_in_the_plane_percent": [-0.9, -0.9], "principal_strains_in_the_plane_percent": [-0.9, -0.9], "strain_along_the_growth_percent": 1.2, "mean_bonds_A": {"Sc–O": 2.094}, "mean_B_O_B_angles_degrees": {"in the plane": 141.0, "across the plane": 137.8}, "electronic_permittivity_r2scan": 4.34, "share_of_exact_exchange": 0.23, "orbitals_of_the_edges_r2scan": {"valence": {"O 2p": 0.965, "Y 4p": 0.006, "Y 4d": 0.026}, "conduction": {"O 2p": 0.058, "Sc 3d": 0.841, "Y 4d": 0.101}}, "gap_eV": {"r²SCAN": 5.015, "HSE06": 6.294, "dielectric-dependent hybrid": 6.843, "that hybrid with spin–orbit coupling": 6.835}, "structure_before_relaxing_A": {"symbols": ["O", "O", "O", "O", "O", "O", "O", "O", "O", "O", "O", "O", "Sc", "Sc", "Sc", "Sc", "Y", "Y", "Y", "Y"], "cell": [[5.524, 0.0, 0.0], [0.0, 5.524, 0.0], [0.0, 0.0, 7.925734]], "positions": [[1.2429, 1.5191, -0.198139], [4.0049, 1.2429, 0.198139], [1.5191, 4.2811, -0.198139], [4.2811, 4.0049, 0.198139], [0.276206, 0.0, 1.981434], [2.485794, 2.762, 1.981434], [1.2429, 1.5191, 4.161006], [4.0049, 1.2429, 3.764728], [1.5191, 4.2811, 4.161006], [4.2811, 4.0049, 3.764728], [-0.276206, 0.0, 5.944301], [3.038206, 2.762, 5.944301], [0.0, 0.0, 0.0], [2.762, 2.762, 0.0], [0.0, 0.0, 3.962867], [2.762, 2.762, 3.962867], [2.762, 0.0, 1.981434], [0.0, 2.762, 1.981434], [2.762, 0.0, 5.944301], [0.0, 2.762, 5.944301]]}, "structure_after_relaxing_A": {"symbols": ["O", "O", "O", "O", "O", "O", "O", "O", "O", "O", "O", "O", "Sc", "Sc", "Sc", "Sc", "Y", "Y", "Y", "Y"], "cell": [[5.524, 0.0, 0.0], [0.0, 5.524, 0.0], [0.0, 0.0, 7.977825]], "positions": [[1.083969, 1.679674, 7.428888], [3.845969, 1.082326, 0.548937], [1.678031, 4.441674, 7.428888], [4.440031, 3.844326, 0.548937], [0.709903, 0.29932, 1.994456], [2.052097, 3.06132, 1.994456], [1.083969, 1.679674, 4.537849], [3.845969, 1.082326, 3.439976], [1.678031, 4.441674, 4.537849], [4.440031, 3.844326, 3.439976], [4.814097, -0.29932, 5.983369], [3.471903, 2.46268, 5.983369], [-0.0, 0.0, 0.0], [2.762, 2.762, 0.0], [0.0, -0.0, 3.988913], [2.762, 2.762, 3.988913], [2.865009, -0.308366, 1.994456], [-0.103009, 2.453634, 1.994456], [2.658991, 0.308366, 5.983369], [0.103009, 3.070366, 5.983369]]}}], "superlattice": {"thicknesses_A": {"CaZr₀.₇₅Ti₀.₂₅O₃": 22.0, "YScO₃": 25.9}, "atoms_held": [1, 3, 6, 8, 11, 14, 17, 20, 23, 26, 29, 31, 34, 36, 39, 42, 45, 48, 51, 53, 56, 59, 63, 66, 70, 73, 76, 79, 82, 85, 89, 92, 95, 98, 102, 105, 108, 111, 115, 118], "structure_before_relaxing_A": {"symbols": ["O", "O", "O", "O", "O", "O", "O", "O", "O", "O", "O", "O", "O", "O", "O", "O", "O", "O", "O", "O", "O", "O", "O", "O", "O", "O", "O", "O", "O", "O", "O", "O", "O", "Zr", "Zr", "Zr", "Zr", "Zr", "Zr", "Zr", "Zr", "Ti", "Ti", "Ti", "Ca", "Ca", "Ca", "Ca", "Ca", "Ca", "Ca", "Ca", "Ca", "Ca", "Ca", "O", "O", "O", "O", "O", "O", "O", "O", "O", "O", "O", "O", "O", "O", "O", "O", "O", "O", "O", "O", "O", "O", "O", "O", "O", "O", "O", "O", "O", "O", "O", "O", "O", "O", "O", "O", "O", "O", "O", "Sc", "Sc", "Sc", "Sc", "Sc", "Sc", "Sc", "Sc", "Sc", "Sc", "Sc", "Sc", "Sc", "Y", "Y", "Y", "Y", "Y", "Y", "Y", "Y", "Y", "Y", "Y", "Y", "Y"], "cell": [[5.524, 0.0, 0.0], [0.0, 5.524, 0.0], [0.06517, 0.152622, 47.954048]], "positions": [[1.111264, 1.865961, 47.495896], [1.069793, 1.768838, 7.551345], [1.093491, 1.824337, 15.560842], [3.830494, 1.106619, 8.456668], [3.854192, 1.162118, 16.466165], [1.782373, 4.625502, 47.506876], [1.740902, 4.528379, 7.562325], [1.7646, 4.583878, 15.571822], [4.501603, 3.86616, 8.467648], [4.525301, 3.921659, 16.477145], [0.560872, 0.212304, 2.01164], [0.58457, 0.267803, 10.021137], [0.608268, 0.323302, 18.030634], [2.245927, 2.950109, 2.077353], [2.269625, 3.005608, 10.08685], [2.293323, 3.061107, 18.096347], [1.194731, 1.697164, 4.399176], [1.218429, 1.752663, 12.408673], [1.242127, 1.808162, 20.41817], [3.854315, 1.199364, 3.617802], [3.878013, 1.254863, 11.627299], [3.901711, 1.310362, 19.636796], [1.693383, 4.380135, 4.391694], [1.717081, 4.435634, 12.401191], [1.740779, 4.491133, 20.410688], [4.352967, 3.882335, 3.61032], [4.376665, 3.937834, 11.619817], [4.400363, 3.993333, 19.629314], [4.986826, 5.367195, 5.997857], [5.010524, 5.422694, 14.007354], [3.301771, 2.62939, 5.932143], [3.325469, 2.684889, 13.94164], [3.349167, 2.740388, 21.951137], [-0.0, 0.0, 0.0], [0.023698, 0.055499, 8.009497], [0.047396, 0.110998, 16.018994], [2.785698, 2.817499, 8.009497], [2.809396, 2.872998, 16.018994], [0.011849, 0.027749, 4.004748], [0.035547, 0.083248, 12.014245], [0.059245, 0.138747, 20.023742], [2.773849, 2.789749, 4.004748], [2.797547, 2.845248, 12.014245], [2.821245, 2.900747, 20.023742], [2.822109, 5.27078, 2.079033], [2.845807, 5.326279, 10.08853], [2.869505, 5.381778, 18.098027], [5.474271, 2.53891, 2.070957], [5.497969, 2.594409, 10.080454], [5.521667, 2.649908, 18.089951], [2.72559, 0.308718, 5.930464], [2.749288, 0.364217, 13.939961], [0.073427, 3.040589, 5.938539], [0.097125, 3.096088, 13.948036], [0.120823, 3.151587, 21.957533], [1.149138, 1.832296, 23.471636], [1.149138, 1.832296, 31.449461], [1.149138, 1.832296, 39.427286], [3.911138, 1.234948, 24.56951], [3.911138, 1.234948, 32.547335], [3.911138, 1.234948, 40.52516], [3.845969, 1.082326, 0.548937], [1.7432, 4.594296, 23.471636], [1.7432, 4.594296, 31.449461], [1.7432, 4.594296, 39.427286], [4.5052, 3.996948, 24.56951], [4.5052, 3.996948, 32.547335], [4.5052, 3.996948, 40.52516], [4.440031, 3.844326, 0.548937], [0.775072, 0.451942, 26.015029], [0.775072, 0.451942, 33.992854], [0.775072, 0.451942, 41.970679], [2.117266, 3.213942, 26.015029], [2.117266, 3.213942, 33.992854], [2.117266, 3.213942, 41.970679], [1.149138, 1.832296, 28.558422], [1.149138, 1.832296, 36.536247], [1.149138, 1.832296, 44.514072], [3.911139, 1.234948, 27.460549], [3.911139, 1.234948, 35.438374], [3.911139, 1.234948, 43.416199], [1.7432, 4.594296, 28.558422], [1.7432, 4.594296, 36.536247], [1.7432, 4.594296, 44.514072], [4.5052, 3.996948, 27.460549], [4.5052, 3.996948, 35.438374], [4.5052, 3.996948, 43.416199], [4.879266, 5.377302, 22.026117], [4.879266, 5.377302, 30.003942], [4.879266, 5.377302, 37.981767], [4.879266, 5.377302, 45.959592], [3.537072, 2.615302, 30.003942], [3.537072, 2.615302, 37.981767], [3.537072, 2.615302, 45.959592], [0.06517, 0.152622, 24.020573], [0.06517, 0.152622, 31.998398], [0.06517, 0.152622, 39.976223], [2.82717, 2.914622, 24.020573], [2.82717, 2.914622, 31.998398], [2.827169, 2.914622, 39.976223], [2.762, 2.762, -0.0], [0.06517, 0.152622, 28.009486], [0.06517, 0.152622, 35.987311], [0.06517, 0.152622, 43.965136], [2.82717, 2.914622, 28.009486], [2.827169, 2.914622, 35.987311], [2.827169, 2.914622, 43.965136], [2.930178, 5.368256, 26.015029], [2.930178, 5.368256, 33.992854], [2.930178, 5.368256, 41.970679], [5.48616, 2.606256, 26.015029], [5.48616, 2.606256, 33.992854], [5.48616, 2.606256, 41.970679], [2.72416, 0.460988, 22.026117], [2.72416, 0.460988, 30.003942], [2.72416, 0.460988, 37.981767], [2.72416, 0.460988, 45.959592], [0.168179, 3.222988, 30.003942], [0.168179, 3.222988, 37.981767], [0.168179, 3.222988, 45.959592]]}, "structure_after_relaxing_A": {"symbols": ["O", "O", "O", "O", "O", "O", "O", "O", "O", "O", "O", "O", "O", "O", "O", "O", "O", "O", "O", "O", "O", "O", "O", "O", "O", "O", "O", "O", "O", "O", "O", "O", "O", "Zr", "Zr", "Zr", "Zr", "Zr", "Zr", "Zr", "Zr", "Ti", "Ti", "Ti", "Ca", "Ca", "Ca", "Ca", "Ca", "Ca", "Ca", "Ca", "Ca", "Ca", "Ca", "O", "O", "O", "O", "O", "O", "O", "O", "O", "O", "O", "O", "O", "O", "O", "O", "O", "O", "O", "O", "O", "O", "O", "O", "O", "O", "O", "O", "O", "O", "O", "O", "O", "O", "O", "O", "O", "O", "O", "Sc", "Sc", "Sc", "Sc", "Sc", "Sc", "Sc", "Sc", "Sc", "Sc", "Sc", "Sc", "Sc", "Y", "Y", "Y", "Y", "Y", "Y", "Y", "Y", "Y", "Y", "Y", "Y", "Y"], "cell": [[5.524, 0.0, 0.0], [0.0, 5.524, 0.0], [0.06517, 0.152622, 47.954048]], "positions": [[1.174071, 1.74784, 47.376983], [1.069793, 1.768838, 7.551345], [1.087545, 1.83092, 15.575258], [3.830494, 1.106619, 8.456668], [3.858921, 1.168784, 16.47482], [1.699174, 4.507947, 47.390647], [1.740902, 4.528379, 7.562325], [1.768531, 4.590821, 15.577754], [4.501603, 3.86616, 8.467648], [4.523735, 3.92393, 16.474732], [0.525181, 0.221545, 1.996685], [0.58457, 0.267803, 10.021137], [0.606084, 0.318098, 18.044876], [2.279654, 2.956373, 2.100527], [2.269625, 3.005608, 10.08685], [2.283157, 3.073535, 18.107128], [1.180274, 1.714276, 4.385341], [1.218429, 1.752663, 12.408673], [1.272215, 1.785787, 20.472607], [3.845141, 1.198763, 3.62702], [3.878013, 1.254863, 11.627299], [3.897862, 1.292464, 19.639903], [1.693287, 4.402028, 4.377665], [1.717081, 4.435634, 12.401191], [1.792583, 4.540718, 20.488204], [4.36295, 3.888426, 3.625002], [4.376665, 3.937834, 11.619817], [4.421746, 3.982247, 19.59954], [4.983638, 5.373414, 6.000552], [5.010524, 5.422694, 14.007354], [3.298986, 2.632029, 5.940623], [3.325469, 2.684889, 13.94164], [3.401247, 2.692395, 21.898076], [-0.062356, -0.020825, 0.013113], [0.023698, 0.055499, 8.009497], [0.047969, 0.108811, 16.024162], [2.785698, 2.817499, 8.009497], [2.806778, 2.874988, 16.028272], [0.001723, 0.038646, 4.019489], [0.035547, 0.083248, 12.014245], [0.053688, 0.134163, 20.048188], [2.773343, 2.795835, 3.981461], [2.797547, 2.845248, 12.014245], [2.866556, 2.911648, 20.050823], [2.784671, 5.277541, 2.115314], [2.845807, 5.326279, 10.08853], [2.868764, 5.382176, 18.095993], [5.525228, 2.574685, 2.117895], [5.497969, 2.594409, 10.080454], [5.529596, 2.638601, 18.070535], [2.722134, 0.319391, 5.93532], [2.749288, 0.364217, 13.939961], [0.065801, 3.044323, 5.945501], [0.097125, 3.096088, 13.948036], [0.155999, 3.155441, 22.058871], [1.236444, 1.775817, 23.45921], [1.149138, 1.832296, 31.449461], [1.148911, 1.830083, 39.427112], [3.959472, 1.253745, 24.491872], [3.911138, 1.234948, 32.547335], [3.914524, 1.231001, 40.520534], [3.687923, 0.898248, 0.35237], [1.834968, 4.640754, 23.512228], [1.7432, 4.594296, 31.449461], [1.743274, 4.589582, 39.423162], [4.524539, 4.002367, 24.552241], [4.5052, 3.996948, 32.547335], [4.505155, 3.994982, 40.524135], [4.58246, 3.679373, 0.38067], [0.791721, 0.451328, 26.010305], [0.775072, 0.451942, 33.992854], [0.786958, 0.443651, 41.963251], [2.124251, 3.216569, 25.993485], [2.117266, 3.213942, 33.992854], [2.118432, 3.207669, 41.969011], [1.158687, 1.826491, 28.554636], [1.149138, 1.832296, 36.536247], [1.164183, 1.806181, 44.518047], [3.925844, 1.248205, 27.410236], [3.911139, 1.234948, 35.438374], [3.932978, 1.231344, 43.402543], [1.731965, 4.58138, 28.566682], [1.7432, 4.594296, 36.536247], [1.747596, 4.576882, 44.520094], [4.501781, 4.006465, 27.437854], [4.5052, 3.996948, 35.438374], [4.510408, 3.988626, 43.411518], [4.938597, 5.459179, 22.006339], [4.875868, 5.378276, 29.996678], [4.879266, 5.377302, 37.981767], [4.89484, 5.372403, 45.94348], [3.540491, 2.611914, 29.993525], [3.537072, 2.615302, 37.981767], [3.534105, 2.606032, 45.95076], [0.126256, 0.135378, 24.024908], [0.06517, 0.152622, 31.998398], [0.068068, 0.148751, 39.970354], [2.818493, 2.926098, 24.009395], [2.82717, 2.914622, 31.998398], [2.826748, 2.910972, 39.975291], [2.80971, 2.738105, 0.033227], [0.068905, 0.15335, 27.997604], [0.06517, 0.152622, 35.987311], [0.086495, 0.135257, 43.939215], [2.83067, 2.919124, 27.994238], [2.827169, 2.914622, 35.987311], [2.832106, 2.901476, 43.9658], [2.955903, 5.376083, 25.951175], [2.930178, 5.368256, 33.992854], [2.943552, 5.359349, 41.968265], [5.484472, 2.606552, 25.998401], [5.48616, 2.606256, 33.992854], [5.486522, 2.597912, 41.963048], [2.75184, 0.481932, 22.048944], [2.718766, 0.459482, 29.99947], [2.72416, 0.460988, 37.981767], [2.72017, 0.454745, 45.98549], [0.17401, 3.223363, 29.996497], [0.168179, 3.222988, 37.981767], [0.170769, 3.190995, 45.96282]]}}, "run_times": ["r²SCAN relaxation of a strained layer in the DFT code, 4 runs (20 atoms): 36 to 98 s each on 16 vCPUs (AMD EPYC, Intel Xeon).", "r²SCAN bands and permittivity of a strained layer in the DFT code, 2 runs (20 atoms): 51 to 108 s each on 16 vCPUs (AMD EPYC).", "r²SCAN, HSE06, dielectric-dependent hybrid and spin–orbit levels of a strained layer in the DFT code, 2 runs (20 atoms): 94 to 463 s each on 16 vCPUs (AMD EPYC).", "r²SCAN relaxation of the superlattice (120 atoms): 287 s on 16 vCPUs (Intel Xeon)."]}